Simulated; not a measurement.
{"formula": "YCo3Cu2", "space_group": "P6/mmm", "property": "Bader charges", "method": {"name": "r²SCAN, with Bader's analysis of the density", "program": "our DFT code", "known_error": "In our tests on over 100 crystals, our DFT code's and VASP's mean charges of an element differed by 0.01 e in the median, and by about 0.3 e at most, in perchlorates, where our DFT code's match a calculation with all the electrons."}, "notes": ["A Bader charge is not an oxidation state: in a salt it's usually smaller, and in an alloy it also counts how the atoms share the space.", "Our own script averages the atoms' charges, and gives any maximum of the density on a bond between two like atoms of a non-metal or metalloid to those atoms.", "Electrons between the atoms, as in an electride, count as an atom's unless the density has a maximum there.", "The remaining notes are on the crystal's structure and ground state.", "r²SCAN puts the magnetic metals Cr, Fe and Co too low in energy beside many of their compounds, so one that has been made can seem unstable, most of all where that element is among its competing phases.", "r²SCAN can give a metal moments that are too large, or that the real one lacks, and can choose the wrong order."], "values": {"mean_charges_e": {"Y": 1.71, "Co": -0.28, "Cu": -0.44}, "mean_basin_volumes_Å3": {"Y": 14.4, "Co": 14.3, "Cu": 13.5}}, "structure": {"cell": {"a": 4.872, "c": 4.11}, "sites": [["Y", "1a", 0, 0, 0], ["Co", "3g", 0.5, 0, 0.5], ["Cu", "2c", "1/3", "2/3", 0]], "relaxed_in": "r²SCAN", "starting_structure": "a calculated one from the Alexandria database"}, "ground_state": {"method": "r²SCAN", "program": "our DFT code", "energy_above_hull_meV_per_atom": 43, "magnetic_order": "antiferromagnetic"}, "run_times": {"this_property": ["Our DFT code, r²SCAN single point with Bader charges (12 atoms, 600 k-points, spin-polarised): 22 s on 16 vCPUs (AMD EPYC)."]}}